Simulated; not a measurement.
{"formula": "Ag5SbS4", "space_group": "Cmc2_1", "property": "the gap, split-off energies, and Rashba and valley splittings of an insulator", "method": {"name": "a study of the band edges with spin–orbit coupling, starting from the crystal as relaxed in r²SCAN", "program": "dft", "settings": {"functional": "r2SCAN"}, "run_in": "r²SCAN with spin–orbit coupling", "as_run": ["The DFT code calculated the crystal again in r²SCAN with spin–orbit coupling, self-consistently and with no atom moved."], "in_general": "The DFT code finds the band edges self-consistently with spin–orbit coupling, on the ground state's structure. A Rashba or other linear coefficient is half the slope at which the spins' branches part, from where time reversal joins them. In r²SCAN, split-off energies lie typically 5% under the measurements in Carrier and Wei (arXiv:cond-mat/0403409). One giant Rashba splitting matches Sakano's photoemission (arXiv:1205.3005). The gaps are too narrow. The DFT code gives the levels and spins. Our own scripts take their differences and slopes, and take the crystal field out of a split-off energy by Hopfield's model."}, "notes": ["The DFT code calculated the crystal again in r²SCAN with spin–orbit coupling, self-consistently and with no atom moved."], "structure": {"cell": {"a": 7.79, "b": 12.387, "c": 8.811}, "sites": [["Ag", "4a", 0, 0.1426, 0], ["Ag", "8b", 0.1927, 0.0592, 0.3485], ["Ag", "8b", 0.1845, 0.3776, 0.161], ["Sb", "4a", 0, 0.3267, 0.5645], ["S", "4a", 0, 0.0254, 0.6522], ["S", "4a", 0, 0.4843, 0.9713], ["S", "8b", 0.2318, 0.2659, 0.3974]], "relaxed_in": "r²SCAN", "starting_structure": "a measured one from the Crystallography Open Database"}, "values": {"band_gap_with_spin–orbit_coupling_in_r²SCAN_in_eV": 0.98, "split-off_energy_of_the_valence_edge_in_r²SCAN_in_eV": null, "spin_splitting_at_the_valence_edge_in_r²SCAN_in_meV": 40, "linear_coefficient_of_the_valence_edge's_spin_splitting_in_r²SCAN_in_eV_Å": 0.37, "share_of_Rashba's_pattern_in_the_valence_edge's_spins_in_r²SCAN_in_%": 40, "share_of_the_valence_edge's_spins_on_one_axis_in_r²SCAN_in_%": 99, "overall_share_of_the_valence_edge's_spins_on_one_axis_in_r²SCAN_in_%": 99, "split-off_energy_of_the_conduction_edge_in_r²SCAN_in_eV": null, "spin_splitting_at_the_conduction_edge_in_r²SCAN_in_meV": 0, "linear_coefficient_of_the_conduction_edge's_spin_splitting_in_r²SCAN_in_eV_Å": 0.06, "share_of_Rashba's_pattern_in_the_conduction_edge's_spins_in_r²SCAN_in_%": 90, "share_of_the_conduction_edge's_spins_on_one_axis_in_r²SCAN_in_%": 80, "overall_share_of_the_conduction_edge's_spins_on_one_axis_in_r²SCAN_in_%": 80, "valley_splitting_of_the_valence_edge_in_r²SCAN_in_meV": 0}, "notes_on_the_results": {"notes": ["Band gap with the coupling: 0.98 eV, indirect, from a point near k = (0, 0.17, 0) to Γ, against 1.01 eV without it. At the conduction edge's k-point the direct gap is only 17 meV wider. Here k is in the reciprocal axes of the conventional cell.", "Without the coupling, neither edge is a threefold level that lies clear of the other bands, so no split-off energy is given.", "Spins at the valence edge: the band's two branches lie 40 meV apart. The edge lies 0.085 Å⁻¹ from Γ, where time reversal makes them meet, and 17 meV higher than the band there. Near Γ they part by 2αk, with a linear coefficient α of 0.37 eV Å along [0 1 0] and next to nothing across it. The spins keep mostly to one axis, along [1 0 0]. Their component along it makes up 99% of their squared length, with each direction of k weighted by its splitting squared. Rashba's pattern makes up 40% of the spins' squared length, with the same weights.", "Spins at the conduction edge: the band's two branches lie within 1 meV of each other. Near Γ they part by 2αk, with a linear coefficient α of 0.06 eV Å along [0 1 0], under 0.05 along [1 0 0], and next to nothing at right angles to both. The spins circle round the point at right angles to k, in Rashba's pattern. Their component along any one axis makes up at most 80% of their squared length, with each direction of k weighted by its splitting squared. Rashba's pattern makes up 90% of the spins' squared length, with the same weights."]}, "run_times": {"this_calculation": ["r²SCAN+SOC single point with band energies (20 atoms, 36 k-points, with a search for the band edges over many further k-points): 2.0 min on 16 vCPUs (AMD EPYC)."]}}